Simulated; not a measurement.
{"formula": "Ti8CoAg3", "space_group": "P4/mmm", "property": "relaxed structure and formation energy", "method": {"name": "r²SCAN", "program": "dft", "known_error": "On magnetic metals in our tests, it missed measured formation enthalpies by 0.08 eV per atom and volumes by 2% on average. Its competing phases and elements may have used any of our builds. Put on one zero, their energies agreed within 0.13 meV per atom in nine of ten, but about one magnetic run in fifty ended in another state."}, "notes": ["A learned potential took the relaxation's first steps, and DFT finished it. No distortion of lower symmetry was looked for, except any that an order of spins or orbitals brings, so the crystal may be unstable against one.", "The hull is built from a list of measured and predicted phases of these elements, in the same method. Most of those were relaxed by a learned potential and then loosely by DFT, which in a few left the potential's cell as it was.", "In our tests the cohesive energies of 22 transition metals missed by 0.4 eV per atom on average, and a compound carries its elements' errors in proportion.", "The states at the Fermi level are averaged over about 0.1 eV.", "A label such as Ti1 counts that element's sites, in the structure's order.", "The formation energy is relative to ω-Ti (lower in r²SCAN than its usual form), ferromagnetic fcc Co (lower in r²SCAN than its usual form) and fcc Ag.", "Our list of phases has no other structure of this formula, so none was compared.", "r²SCAN puts the magnetic metals Cr, Fe and Co too low in energy beside many of their compounds, so one that has been made can seem unstable, most of all where that element is among its competing phases. In our tests, the formation energies of CoSb, Co₂P, Zr₂Co, HfCo₂, FeGe, FeSi and Cr₃Si lay about 0.1 to 0.2 eV per atom above measured ones, but those of Pt's alloys with Cr or Fe (CrPt₃, FePt, FePt₃ and Fe₃Pt) lay about as far below.", "r²SCAN can give a metal moments that are too large, or that the real one lacks, and can choose the wrong order."], "caution": "Some of these results are doubtful; see the notes after them.", "structure": {"cell": {"a": 2.952, "c": 22.621}, "sites": [["Ti", "2g", 0, 0, 0.1493], ["Ti", "2g", 0, 0, 0.3285], ["Ti", "2h", 0.5, 0.5, 0.0669], ["Ti", "2h", 0.5, 0.5, 0.4103], ["Co", "1a", 0, 0, 0], ["Ag", "1b", 0, 0, 0.5], ["Ag", "2h", 0.5, 0.5, 0.2389]], "relaxed_in": "r²SCAN", "before_relaxation": {"source": "a guess, made by putting other elements into another crystal's structure, and relaxing or resizing it with learned potentials", "space_group": "P4/mmm", "cell": {"a": 2.947, "c": 22.719}, "sites": [["Ti", "2g", 0, 0, 0.15], ["Ti", "2g", 0, 0, 0.3293], ["Ti", "2h", 0.5, 0.5, 0.067], ["Ti", "2h", 0.5, 0.5, 0.4107], ["Co", "1a", 0, 0, 0], ["Ag", "1b", 0, 0, 0.5], ["Ag", "2h", 0.5, 0.5, 0.2401]]}}, "values": {"formation_energy_eV_per_atom": -0.1, "energy_above_hull_meV_per_atom": 0, "cohesive_energy_eV_per_atom": 4.33, "band_gap_eV": 0.0, "states_at_fermi_level_per_eV_per_atom": 0.53, "unenhanced_sommerfeld_coefficient_mJ_per_K2_per_mol_of_atoms": 1.25, "density_g_per_cm3": 6.45, "volume_Å3_per_atom": 16.43, "magnetic_order": "ferromagnetic", "kind_of_order_is_decided_in_this_method": false, "net_moment_μB_per_formula_unit": 0.55, "dimensions_of_bonding": 3, "is_polar": false, "nearest_neighbours_Å": {"Ti–Co": 2.58, "Ti–Ti": 2.79, "Ti–Ag": 2.91}, "neighbours": {"Ti1, Ti2 and Ti4": "8 Ti at 2.79 to 2.95 Å and 4 Ag at 2.91 Å", "Ti3": "4 Co at 2.58 Å and 9 Ti (4 at 2.80, 4 at 2.95 and 1 at 3.03 Å)", "Co": "8 Ti at 2.58 Å and 4 Co at 2.95 Å", "Ag1 and Ag2": "8 Ti at 2.91 Å and 4 Ag at 2.95 Å [cuboctahedron]"}, "lowest_mixture_of_other_formulas": [{"formula": "Ti2Ag", "space_group": "I4/mmm", "share_of_atoms": 0.75, "formation_energy_eV_per_atom": -0.043, "structure_is_from": "the Materials Project"}, {"formula": "TiCo", "space_group": "Pm-3m", "share_of_atoms": 0.167, "formation_energy_eV_per_atom": -0.408, "structure_is_from": "the Materials Project"}, {"formula": "Ti", "share_of_atoms": 0.083}], "energy_above_that_mixture_meV_per_atom": 0}, "notes_on_the_results": {"notes": ["The relaxed crystal is itself among the listed phases, one built by analogy with a form of Ti₈NiCu₃.", "The magnetic order is undecided, since the lowest states are too close to rank with confidence."]}, "run_times": {"relaxation_and_ground_state": ["The learned potential PET-OMat, first guess at the structure, which DFT may not use (12 atoms): 9 s on 4 vCPUs (AMD EPYC).", "r²SCAN single point, 6 runs (12 atoms): from 14 s (242 k-points, light settings) to 35 s (338 k-points, spin-polarised, light settings) on 4 vCPUs (AMD EPYC), summing to 2.6 min.", "r²SCAN single point, 10 runs (spin-polarised): from 13 s (12 atoms, 400 k-points, light settings) to 2.0 min (48 atoms, 100 k-points, light settings) on 16 vCPUs (AMD EPYC), summing to 6.8 min.", "r²SCAN relaxation (12 atoms, 196 k-points, spin-polarised, 5 steps): 16 s on 16 vCPUs (AMD EPYC).", "r²SCAN single point with band energies (12 atoms, 576 k-points, bands at 126 k-points, spin-polarised): 31 s on 16 vCPUs (AMD EPYC).", "Together these used 2.2 vCPU-hours."]}}